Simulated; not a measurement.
{"subject": "A step of wet etching: the Si–N bond of Si(OH)₃–N(SiH₃)₂, attacked in water by H₃PO₄, with 3 further water molecules", "context": "The cluster is a free molecule that stands for one site of silicon nitride, with no lattice to hold it. The etchant is met in hot phosphoric acid. Clusters and etchants are crossed systematically, so this needn't be a workable etch, and one step's rate isn't a film's etch rate.", "cluster_smiles": "O[Si:1](O)(O)[N:2]([SiH3])[SiH3]", "etchant_smiles": "[OH:3]P(O)(O)=O", "numbered_atoms": "1 is the centre, 2 leaves it, and 3 or an atom like it attacks. Protons on N, O, S and halogens are free to move, so the names are of the starting forms.", "total_charge": 0, "method": {"search": "A learned potential (OrbMol-v2), with a correction for the solvent that we fitted to DFT, searched at random for the complexes, intermediates and saddles, with protons passing directly or by way of the other molecules. It kept only paths on which the named etchant breaks the named bond, though a water may bind the centre too, and which leave the cluster's other bonds whole. So an attack by another of the molecules, on another bond or on a capping group may be faster. Most of that search ran on a quicker network that we taught to copy the potential, which then refined the lowest. All structures are closed shells, so no path by way of radicals, or of the solid's own electrons and holes, was searched.", "structures_and_vibrations": "B3LYP-D4 in PySCF, in a C-PCM continuum of water with SMD's radii (but at least 2 Å for metals), then converged the lowest candidates, followed each saddle downhill to both its ends by relaxations in short steps, and gave the vibrations, by differences of its forces. Its basis is def2-SVP on H to F, and def2-TZVP on heavier atoms without the main groups' f functions, with diffuse functions on N, chalcogens and halogens. Every structure, vibration and energy here is from DFT or beyond. ", "energies": "Final energies are single points by PySCF, in the def2-TZVPD basis with density fitting, in SMD's continuum of water at 25 °C, with SMD18's radii for Br and I and at least 2 Å for each metal. Elements past Kr have def2's scalar-relativistic core potentials, and there is no other relativity, no spin–orbit coupling and no counterpoise correction. The second continuum is C-PCM, with 1.2 times the van der Waals radii (1.32 Å for H, and at least 2.4 Å for metals) and no surface tensions. The values in a vacuum are on the same structures. There most ions with two or more negative charges don't bind their last electrons, which only the basis holds in. CCSD(T) is a composite estimate of its basis limit in a vacuum, with ωB97M-V's solvation energy added: Hartree–Fock in quadruple zeta, MP2's correlation extrapolated from triple and quadruple zeta (both by PySCF), and Psi4's DLPNO-CCSD(T) less its local MP2 in triple zeta, with its normal cut-offs, but for a tight one on pairs and looser ones on triples. The bases are jun-cc-pV(n+d)Z for H, B to F and Al to Cl, cc-pwCVnZ for the d block, and aug-cc-pwCVnZ less its highest diffuse shell for the heavier p block, with core potentials from Cu on. The d block's outer cores and the heavier p block's d shells are correlated, and other cores are frozen. On 14 small reactions of ours, the local approximation was 0.014 eV (0.6% of their mean size) from canonical CCSD(T) on average, and at most 0.04 eV (3%), and bound every complex a little too weakly.", "charges_and_bond_orders": "Charges, Wiberg's bond orders (both in intrinsic atomic orbitals) and frontier levels are ωB97M-V's in SMD. Atoms are numbered by their lines in that point's own structure, and angles are in degrees.", "free_energies": "A free energy adds to each method's energy the zero-point and thermal terms of a rigid rotor and harmonic oscillator, with Grimme's free-rotor entropy for soft modes, at 1 mol/L. Each state is the lowest arrangement that was found for it, with no symmetry number or entropy of conformers, so values are for one bond. Changes of conformer and of hydrogen bonds, the moves of protons away from an intermediate's centre or within the reactants' and products' complexes, and a metal's uptake of water are all taken to be fast.", "barriers_and_rates": "The barrier is the largest rise in free energy along the path, from the separate reactants, their complex, or any intermediate that is reached before that rise's top. B3LYP-D4, with estimated thermal terms, judges which minima off the path are so reached. But where such a minimum seemed deep enough to raise the barrier, and its way in lay within about 30 kJ/mol of that top, ωB97M-V at 25 °C settles it for all methods. Every method's barrier is along the path that is lowest by ωB97M-V, which needn't be its own lowest. Rates are Eyring's, with no tunnelling or recrossing. The continuum is that of pure water at 25 °C at every temperature, which is a rough stand-in for a hot or concentrated bath, and its own entropy is counted in the energy. Bringing molecules together costs a gas's entropy here, so a barrier from the separate reactants probably grows too fast with temperature, by roughly 15 kJ/mol in 100 K, and these rates give no reliable activation energy."}, "known_errors": "These calculations missed their check against measurements, in every method. On 31 measured rates of molecules in water, ωB97M-V's barriers are 13 kJ/mol (17%) off on average, which is over a hundredfold in rate. It orders 49 of 53 clearly different pairs of molecules' rates rightly, but its differences are about as far off as the measured ones are large. Against 19 etch rates of Si, Ge and their compounds, each taken as one site's barrier, it's 27 kJ/mol (30%) off, and orders only 16 of 21 clear pairs rightly, so it doesn't predict selectivities. Its 22 activation energies are 30 kJ/mol (51%) too low on average. No molecule tested an oxidation, fluoride's attack on Si, or any bond of Si or Ge but Si–O, and nothing tested HfO₂, ZrO₂, a low-k film or any III–V compound but AlN. For Si–N bonds, ωB97M-V's barriers are 38 kJ/mol (40%) too low on average against six etch rates of silicon nitride, and they wrongly make it faster than silica in dilute HF. In our own tests, three new searches in place of the one, with an earlier and less thorough way of following them up, moved 102 barriers by 4 kJ/mol (6%) on average, 13 of them by over 10, and by at most 26. Converging and vibrating the structures again in a triple-zeta basis on every atom moved 21 smaller cases' barriers by 1.2 kJ/mol (1.4%) on average, and by at most 4. The forces leave out the grid's response. Adding it, on a finer grid, moved 34 structures' free energies by 0.3 kJ/mol on average (0.4% of a typical barrier), and by at most 3.", "separate_reactants": {"about": "The zero of every level is the cluster alone at 1 mol/L, and the etchant together with its waters at 1 mol/L, each in the continuum.", "cluster": {"centre": "Si2", "centre's_charge": 1.9, "centre's_neighbours": [{"atoms": "Si2–N5", "group": "N(Si)(Si), which leaves", "length_ang": 1.715, "bond_order": 0.74, "charge": -1.35, "hydrogen_bonds_accepted": 0}, {"atoms": "Si2–O1", "group": "OH", "length_ang": 1.641, "bond_order": 0.75, "charge": -0.9, "hydrogen_bonds_accepted": 0, "angle_from_the_leaving_atom": 103}, {"atoms": "Si2–O3", "group": "OH", "length_ang": 1.64, "bond_order": 0.75, "charge": -0.91, "hydrogen_bonds_accepted": 0, "angle_from_the_leaving_atom": 114}, {"atoms": "Si2–O4", "group": "OH", "length_ang": 1.64, "bond_order": 0.75, "charge": -0.91, "hydrogen_bonds_accepted": 0, "angle_from_the_leaving_atom": 114}], "highest_filled_eV": -9.952, "lowest_empty_eV": 0.668}, "etchant_with_its_waters": {"molecules": "H₃PO₄ + 3 H₂O", "highest_filled_eV": -11.023, "imaginary_modes_counted_as_real_per_cm": ["14i"]}}, "mechanism": "associative: the centre takes a new group, and the bond breaks afterwards", "lowest_path_found": [{"point": "the reactants' complex", "molecules": "Si₃H₉NO₃ + H₃PO₄ + 3 H₂O", "free_energy_at_25_C_kJ_per_mol": {"ωB97M-V": 15.6, "PBE0-D3(BJ)": 8.7, "r²SCAN-D4": 7.9, "LC-ωPBE-D3(BJ)": 15.3, "ωB97M-V in C-PCM": 8.7}, "energy_without_thermal_terms_by_ωB97M-V_kJ_per_mol": -47.6, "centre": "Si2", "centre's_charge": 1.88, "centre's_neighbours": [{"atoms": "Si2–N5", "group": "N(Si)(Si), which leaves", "length_ang": 1.713, "bond_order": 0.76, "charge": -1.34, "hydrogen_bonds_accepted": 0}, {"atoms": "Si2–O1", "group": "OH", "length_ang": 1.625, "bond_order": 0.79, "charge": -0.92, "hydrogen_bonds_accepted": 0, "angle_from_the_leaving_atom": 106}, {"atoms": "Si2–O3", "group": "OH", "length_ang": 1.646, "bond_order": 0.72, "charge": -0.88, "hydrogen_bonds_accepted": 1, "angle_from_the_leaving_atom": 114}, {"atoms": "Si2–O4", "group": "OH", "length_ang": 1.652, "bond_order": 0.71, "charge": -0.88, "hydrogen_bonds_accepted": 1, "angle_from_the_leaving_atom": 112}]}, {"point": "saddle 1", "what": "Between the two ends of its descents, Si2–O12 forms.", "unstable_mode_per_cm": "106i", "that_mode_mostly_changes": ["Si2–O12"], "free_energy_at_25_C_kJ_per_mol": {"ωB97M-V": 72.1, "PBE0-D3(BJ)": 73.6, "r²SCAN-D4": 68.4, "LC-ωPBE-D3(BJ)": 75.2, "ωB97M-V in C-PCM": 70.2}, "energy_without_thermal_terms_by_ωB97M-V_kJ_per_mol": -13.5, "centre": "Si2", "centre's_charge": 1.86, "centre's_neighbours": [{"atoms": "Si2–N5", "group": "NH(Si)(Si), which leaves", "length_ang": 1.876, "bond_order": 0.51, "charge": -1.09, "hydrogen_bonds_accepted": 0}, {"atoms": "Si2–O1", "group": "OH", "length_ang": 1.626, "bond_order": 0.76, "charge": -0.9, "hydrogen_bonds_accepted": 1, "angle_from_the_leaving_atom": 97}, {"atoms": "Si2–O3", "group": "OH", "length_ang": 1.631, "bond_order": 0.78, "charge": -0.9, "hydrogen_bonds_accepted": 0, "angle_from_the_leaving_atom": 96}, {"atoms": "Si2–O4", "group": "OH", "length_ang": 1.621, "bond_order": 0.79, "charge": -0.91, "hydrogen_bonds_accepted": 0, "angle_from_the_leaving_atom": 97}, {"atoms": "Si2–O12", "group": "O(P)", "length_ang": 2.432, "bond_order": 0.18, "charge": -1.03, "hydrogen_bonds_accepted": 1, "angle_from_the_leaving_atom": 175}]}, {"point": "intermediate 1", "what": "an adduct", "molecules": "Si₃H₁₂PNO₇ + 3 H₂O", "free_energy_at_25_C_kJ_per_mol": {"ωB97M-V": 29.3, "PBE0-D3(BJ)": 32.7, "r²SCAN-D4": 30.0, "LC-ωPBE-D3(BJ)": 31.2, "ωB97M-V in C-PCM": 26.4}, "energy_without_thermal_terms_by_ωB97M-V_kJ_per_mol": -47.1, "centre": "Si2", "centre's_charge": 1.86, "centre's_neighbours": [{"atoms": "Si2–N5", "group": "NH(Si)(Si), which leaves", "length_ang": 2.092, "bond_order": 0.34, "charge": -1.11, "hydrogen_bonds_accepted": 0}, {"atoms": "Si2–O1", "group": "OH", "length_ang": 1.665, "bond_order": 0.69, "charge": -0.9, "hydrogen_bonds_accepted": 0, "angle_from_the_leaving_atom": 84}, {"atoms": "Si2–O3", "group": "OH", "length_ang": 1.643, "bond_order": 0.75, "charge": -0.94, "hydrogen_bonds_accepted": 0, "angle_from_the_leaving_atom": 85}, {"atoms": "Si2–O4", "group": "OH", "length_ang": 1.649, "bond_order": 0.73, "charge": -0.91, "hydrogen_bonds_accepted": 0, "angle_from_the_leaving_atom": 85}, {"atoms": "Si2–O12", "group": "O(P)", "length_ang": 1.774, "bond_order": 0.53, "charge": -0.97, "hydrogen_bonds_accepted": 0, "angle_from_the_leaving_atom": 175}]}, {"point": "saddle 2", "what": "Between the two ends of its descents, Si2–N5 breaks.", "unstable_mode_per_cm": "128i", "that_mode_mostly_changes": ["Si2–N5"], "free_energy_at_25_C_kJ_per_mol": {"ωB97M-V": 29.9, "PBE0-D3(BJ)": 34.3, "r²SCAN-D4": 29.7, "LC-ωPBE-D3(BJ)": 34.8, "ωB97M-V in C-PCM": 26.4}, "energy_without_thermal_terms_by_ωB97M-V_kJ_per_mol": -44.6, "centre": "Si2", "centre's_charge": 1.88, "centre's_neighbours": [{"atoms": "Si2–N5", "group": "NH(Si)(Si), which leaves", "length_ang": 2.338, "bond_order": 0.21, "charge": -1.13, "hydrogen_bonds_accepted": 0}, {"atoms": "Si2–O1", "group": "OH", "length_ang": 1.653, "bond_order": 0.72, "charge": -0.9, "hydrogen_bonds_accepted": 0, "angle_from_the_leaving_atom": 80}, {"atoms": "Si2–O3", "group": "OH", "length_ang": 1.633, "bond_order": 0.77, "charge": -0.93, "hydrogen_bonds_accepted": 0, "angle_from_the_leaving_atom": 83}, {"atoms": "Si2–O4", "group": "OH", "length_ang": 1.636, "bond_order": 0.75, "charge": -0.91, "hydrogen_bonds_accepted": 0, "angle_from_the_leaving_atom": 81}, {"atoms": "Si2–O12", "group": "O(P)", "length_ang": 1.739, "bond_order": 0.56, "charge": -0.97, "hydrogen_bonds_accepted": 0, "angle_from_the_leaving_atom": 175}]}, {"point": "the products' complex", "molecules": "SiH₄PO₇⁻ + Si₂H₈N⁺ + 3 H₂O", "free_energy_at_25_C_kJ_per_mol": {"ωB97M-V": -0.5, "PBE0-D3(BJ)": -7.8, "r²SCAN-D4": -10.3, "LC-ωPBE-D3(BJ)": -4.2, "ωB97M-V in C-PCM": 1.7}, "energy_without_thermal_terms_by_ωB97M-V_kJ_per_mol": -72.9, "centre": "Si2", "centre's_charge": 1.94, "centre's_neighbours": [{"atoms": "Si2–N5", "group": "NH₂(Si)(Si), which leaves", "length_ang": 4.499, "bond_order": 0, "charge": -0.97, "hydrogen_bonds_accepted": 0}, {"atoms": "Si2–O1", "group": "OH", "length_ang": 1.619, "bond_order": 0.79, "charge": -0.93, "hydrogen_bonds_accepted": 0}, {"atoms": "Si2–O3", "group": "OH", "length_ang": 1.626, "bond_order": 0.77, "charge": -0.91, "hydrogen_bonds_accepted": 0}, {"atoms": "Si2–O4", "group": "OH", "length_ang": 1.634, "bond_order": 0.76, "charge": -0.91, "hydrogen_bonds_accepted": 1}, {"atoms": "Si2–O12", "group": "O(P)", "length_ang": 1.66, "bond_order": 0.66, "charge": -0.99, "hydrogen_bonds_accepted": 0}]}], "barrier": {"at_25_C_kJ_per_mol": {"ωB97M-V": 72.1, "PBE0-D3(BJ)": 73.6, "r²SCAN-D4": 68.4, "LC-ωPBE-D3(BJ)": 75.2, "ωB97M-V in C-PCM": 70.2}, "range_over_the_methods_kJ_per_mol": 6.8, "that_range_as_percent_of_ωB97M-V's_barrier": 9, "by_ωB97M-V_it_runs": "from the separate reactants to saddle 1", "its_parts_by_ωB97M-V_kJ_per_mol": {"energy_in_a_vacuum": -119.6, "the_continuum": 106.1, "zero_point_energy": 20.2, "thermal_enthalpy": -7.4, "minus_T_times_entropy": 72.8}, "the_same_rise_by_the_structures'_B3LYP-D4_kJ_per_mol": 75.4}, "rates": [{"celsius": 25, "barrier_by_ωB97M-V_kJ_per_mol": 72.1, "log10_of_the_rate_per_second_with_1_mol_per_L_of_etchant": {"ωB97M-V": 0.2, "PBE0-D3(BJ)": -0.1, "r²SCAN-D4": 0.8, "LC-ωPBE-D3(BJ)": -0.4, "ωB97M-V in C-PCM": 0.5}, "log10_of_the_dilute_rate_constant_from_the_separate_reactants_by_ωB97M-V_L_per_mol_s": 0.2}, {"celsius": 80, "barrier_by_ωB97M-V_kJ_per_mol": 85.2, "log10_of_the_rate_per_second_with_1_mol_per_L_of_etchant": {"ωB97M-V": 0.3, "PBE0-D3(BJ)": 0.0, "r²SCAN-D4": 0.8, "LC-ωPBE-D3(BJ)": -0.2, "ωB97M-V in C-PCM": 0.5}}, {"celsius": 160, "barrier_by_ωB97M-V_kJ_per_mol": 104.3, "log10_of_the_rate_per_second_with_1_mol_per_L_of_etchant": {"ωB97M-V": 0.4, "PBE0-D3(BJ)": 0.2, "r²SCAN-D4": 0.8, "LC-ωPBE-D3(BJ)": 0.0, "ωB97M-V in C-PCM": 0.6}}], "net_reaction": {"about": "That bond's reaction with the neutral reagent, between separate molecules in the continuum with no explicit water, each at 1 mol/L but for water, which is pure. Against eight measured equilibria, ωB97M-V's net reactions are 28 kJ/mol (109%) too favourable for the four in which HF replaces a borate's OH, and 6 (47%) off on average for the rest.", "smiles": "O=P(O)(O)O + O[Si](O)(O)N([SiH3])[SiH3] >> O=P(O)(O)O[Si](O)(O)O + [SiH3]N[SiH3]", "free_energy_at_25_C_kJ_per_mol": {"ωB97M-V": -32.2, "PBE0-D3(BJ)": -30.3, "r²SCAN-D4": -34.7, "LC-ωPBE-D3(BJ)": -28.7, "CCSD(T)": -33.6, "ωB97M-V in C-PCM": -36.5}, "energy_without_thermal_terms_by_ωB97M-V_kJ_per_mol": -31.3}, "other_saddles_or_held_points": {"about": "These are the structures' own B3LYP-D4 energies, with no thermal terms, above the reactants' complex. None is on the paths above.", "list": [{"between": ["the reactants' complex", "an adduct"], "is_a_saddle": true, "energy_kJ_per_mol": 43.4, "changing_bonds_ang": ["Si–O 2.33"]}, {"between": ["the reactants' complex", "an adduct"], "is_a_saddle": true, "energy_kJ_per_mol": 62.9, "changing_bonds_ang": ["Si–O 2.18"]}, {"between": ["intermediate 1", "an adduct"], "is_a_saddle": true, "energy_kJ_per_mol": 63.4, "changing_bonds_ang": ["O–H 1.20", "O–H 1.22"]}, {"between": ["intermediate 1", "an adduct"], "is_a_saddle": true, "energy_kJ_per_mol": 76.7, "changing_bonds_ang": ["N–H 1.34", "O–H 1.20"]}]}, "starts_in_the_search": 9436, "series": ["Si–N(SiH₃)₂, with NH₂ or OH on the centre, in which what changes is the number of OH groups on the centre", "Si(OH)₃ bound to N, in which what changes is the group that leaves", "Si(OH)₃ bound to SiH₃ through a bridge, in which what changes is the bridge", "Si(OH)₃–N(SiH₃)₂ with each etchant"], "structures_ang": {"the separate cluster": ["O 1.370 1.654 0.759", "Si 0.498 1.068 -0.501", "O 1.405 0.837 -1.848", "O -0.605 2.141 -1.068", "N -0.192 -0.372 0.126", "Si 0.093 -0.876 1.779", "Si -1.209 -1.384 -0.876", "H 1.863 2.482 0.658", "H 2.133 0.199 -1.802", "H -1.312 2.427 -0.471", "H 1.529 -1.132 2.041", "H -0.408 0.120 2.756", "H -0.659 -2.144 1.958", "H -0.630 -2.744 -1.007", "H -2.565 -1.513 -0.288", "H -1.310 -0.761 -2.216"], "the reactants' complex": ["O -1.038 0.345 -2.004", "Si 0.369 -0.262 -1.464", "O 0.750 0.500 -0.056", "O 0.273 -1.850 -1.019", "N 1.506 -0.020 -2.723", "Si 3.167 -0.534 -2.527", "Si 1.048 0.773 -4.215", "O -2.865 0.266 -0.067", "P -2.490 0.613 1.333", "O -1.200 1.525 1.405", "O -2.253 -0.629 2.259", "O -3.609 1.439 2.038", "O -0.312 -2.196 1.681", "O 2.084 -0.742 1.915", "O -3.322 1.998 4.549", "H -1.790 0.348 -1.350", "H 1.315 0.047 0.626", "H 0.143 -2.526 -1.700", "H 3.326 -1.054 -1.148", "H 3.517 -1.600 -3.497", "H 4.095 0.605 -2.734", "H -0.025 0.036 -4.923", "H 0.605 2.169 -3.985", "H 2.264 0.788 -5.067", "H -3.476 1.650 3.025", "H -0.429 1.193 0.853", "H -1.470 -1.254 2.011", "H -0.221 -2.225 0.702", "H 0.520 -1.757 1.961", "H 2.324 -0.171 2.663", "H 2.898 -1.218 1.683", "H -2.539 2.551 4.702", "H -3.162 1.194 5.070"], "saddle 1": ["O 0.040 -0.941 0.607", "Si -0.236 0.574 1.128", "O 0.796 1.269 2.183", "O -1.184 1.498 0.193", "N -1.547 0.132 2.396", "Si -1.133 -1.380 3.356", "Si -3.238 0.042 1.675", "O 2.315 0.934 -2.788", "P 1.377 1.695 -1.759", "O 1.968 3.180 -1.810", "O -0.065 1.662 -2.210", "O 1.592 1.204 -0.347", "O -0.862 -1.072 -2.214", "O 2.518 -1.413 -0.229", "O 1.696 -1.635 -2.903", "H 0.958 -1.209 0.309", "H 1.591 1.638 1.766", "H 2.109 -0.044 -2.900", "H -1.648 -2.514 2.570", "H -1.856 -1.236 4.635", "H 0.325 -1.420 3.553", "H -4.028 -0.716 2.671", "H -3.744 1.415 1.526", "H -3.127 -0.709 0.414", "H 0.715 -1.576 -2.756", "H 1.823 3.646 -2.651", "H -0.899 1.644 -0.752", "H -0.714 -0.109 -2.337", "H -0.743 -1.195 -1.252", "H -1.564 0.912 3.073", "H 2.375 -1.683 -1.161", "H 2.555 -0.435 -0.284", "H 1.834 -2.161 -3.705"], "intermediate 1": ["O 0.833 1.463 0.808", "Si 0.140 -0.049 0.740", "O -0.775 -0.606 1.986", "O 0.735 -1.160 -0.323", "N 1.776 -0.602 1.921", "Si 3.204 -1.021 0.912", "Si 2.099 0.573 3.239", "O -3.748 0.435 -0.321", "P -2.476 0.319 -1.080", "O -2.459 1.395 -2.237", "O -2.397 -1.112 -1.750", "O -1.187 0.548 -0.274", "O -0.153 1.477 -3.579", "O -3.408 -0.034 2.309", "O -0.054 -1.195 -2.965", "H 0.319 2.158 0.373", "H -1.740 -0.389 2.036", "H 0.458 -1.152 -1.266", "H 3.343 -0.050 -0.188", "H 4.394 -0.895 1.795", "H 3.108 -2.419 0.456", "H 2.736 -0.176 4.349", "H 3.048 1.580 2.723", "H 0.846 1.185 3.715", "H -3.648 0.131 1.362", "H -1.600 1.467 -2.746", "H -1.564 -1.265 -2.287", "H -0.208 1.814 -4.488", "H 0.541 2.004 -3.150", "H 1.442 -1.474 2.353", "H -3.892 -0.835 2.558", "H 0.024 -0.292 -3.354", "H 0.264 -1.825 -3.628"], "saddle 2": ["O 0.740 1.417 1.036", "Si 0.086 -0.045 0.624", "O -0.864 -0.832 1.694", "O 0.909 -1.008 -0.411", "N 1.788 -0.770 2.053", "Si 3.310 -0.936 1.158", "Si 1.801 0.211 3.527", "O -3.662 0.449 -0.392", "P -2.426 0.323 -1.202", "O -2.470 1.343 -2.402", "O -2.317 -1.137 -1.795", "O -1.102 0.624 -0.455", "O -0.291 1.320 -3.926", "O -3.287 0.185 2.271", "O 0.026 -1.245 -3.003", "H 0.280 2.181 0.657", "H -1.747 -0.438 1.926", "H 0.624 -1.061 -1.352", "H 3.478 0.198 0.228", "H 4.440 -0.893 2.127", "H 3.345 -2.238 0.465", "H 2.345 -0.597 4.649", "H 2.702 1.360 3.291", "H 0.442 0.661 3.886", "H -3.230 1.061 2.683", "H -1.654 1.371 -2.986", "H -1.476 -1.305 -2.318", "H -0.447 1.511 -4.866", "H 0.397 1.947 -3.647", "H 1.410 -1.702 2.257", "H -3.527 0.356 1.326", "H 0.036 -0.385 -3.486", "H 0.342 -1.925 -3.617"], "the products' complex": ["O -2.011 1.344 -0.926", "Si -1.719 -0.142 -0.352", "O -2.025 -1.169 -1.575", "O -2.637 -0.547 0.937", "N 2.521 0.001 -1.851", "Si 1.307 1.086 -2.694", "Si 2.442 -1.797 -2.177", "O 0.894 -1.251 2.161", "P 0.836 0.084 1.311", "O 0.214 1.213 2.093", "O 2.213 0.320 0.757", "O -0.117 -0.265 0.066", "O -0.720 3.220 0.484", "O -1.430 -2.369 2.682", "O -2.342 1.136 2.968", "H -1.558 2.108 -0.467", "H -2.002 -2.124 -1.416", "H -2.647 0.086 1.715", "H 0.149 0.232 -3.002", "H 1.981 1.558 -3.919", "H 0.997 2.181 -1.760", "H 3.593 -2.390 -1.472", "H 1.146 -2.245 -1.643", "H 2.530 -1.954 -3.642", "H 0.010 -1.674 2.403", "H 3.473 0.341 -2.058", "H 2.418 0.142 -0.780", "H -0.295 2.595 1.124", "H 0.015 3.588 -0.031", "H -1.440 -3.297 2.400", "H -1.993 -1.893 2.032", "H -1.366 1.190 2.803", "H -2.436 0.693 3.825"]}, "run_times": ["search by a learned potential (OrbMol-v2) plus a model of solvation (33 atoms): 1,302 s on 32 vCPUs (AMD EPYC).", "convergence of saddles, with the descents to their ends, by B3LYP-D4 in C-PCM water, in PySCF, 6 runs (33 atoms): 840 to 1,325 s each on 16 vCPUs (AMD EPYC).", "relaxation of the lowest candidates by B3LYP-D4 in C-PCM water, in PySCF, 4 runs (33 atoms): 395 to 708 s each on 16 vCPUs (AMD EPYC, Intel Xeon).", "vibrations by B3LYP-D4 in C-PCM water, in PySCF, 6 runs (33 atoms): 1,140 to 2,158 s each on 32 vCPUs (AMD EPYC, Intel Xeon).", "def2-TZVPD single points in PySCF, in four functionals in SMD water, and in ωB97M-V also in C-PCM and a vacuum, 9 runs (33 atoms): 885 to 1,350 s each on 8 vCPUs (AMD EPYC, Intel Xeon).", "search by a learned potential (OrbMol-v2) plus a model of solvation, 4 runs (14 to 17 atoms): 189 to 428 s each on 16 vCPUs (AMD EPYC, Intel Xeon).", "relaxation of the lowest candidates by B3LYP-D4 in C-PCM water, in PySCF, 5 runs (8 to 17 atoms): 53 to 279 s each on 4 vCPUs (AMD EPYC, Intel Xeon).", "vibrations by B3LYP-D4 in C-PCM water, in PySCF, 4 runs (14 to 17 atoms): 196 to 222 s each on 16 vCPUs (AMD EPYC, Intel Xeon).", "def2-TZVPD single points in PySCF, in four functionals in SMD water, and in ωB97M-V also in C-PCM and a vacuum, 6 runs (8 to 17 atoms): 84 to 293 s each on 4 vCPUs (AMD EPYC, Intel Xeon).", "search by a learned potential (OrbMol-v2) plus a model of solvation, 2 runs (8 to 10 atoms): 133 to 161 s each on 4 vCPUs (AMD EPYC).", "vibrations by B3LYP-D4 in C-PCM water, in PySCF, 2 runs (8 to 10 atoms): 79 to 86 s each on 4 vCPUs (AMD EPYC).", "relaxation of the lowest candidates by B3LYP-D4 in C-PCM water, in PySCF (14 atoms): 173 s on 8 vCPUs (Intel Xeon)."]}